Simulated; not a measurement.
{"formula": "Cs2KRhF6", "space_group": "Fm-3m", "property": "relaxed structure and formation energy", "method": {"name": "r²SCAN", "program": "dft", "known_error": "On oxides and halides in our tests, it missed measured formation enthalpies by 0.07 eV per atom and volumes by 1% on average. Its competing phases and elements may have used one too. Put on one zero, their energies agreed within 0.13 meV per atom in nine of ten, but about one magnetic run in fifty ended in another state."}, "notes": ["A learned potential took the relaxation's first steps, and DFT finished it. No distortion of lower symmetry was looked for, except any that an order of spins or orbitals brings, so the crystal may be unstable against one.", "The hull is built from a list of measured and predicted phases of these elements, in the same method. Most of those were relaxed by a learned potential and then loosely by DFT, which in a few left the potential's cell as it was.", "In our tests the cohesive energies of 22 transition metals missed by 0.4 eV per atom on average, and a compound carries its elements' errors in proportion.", "The formation energy is relative to bcc Cs, bcc K, fcc Rh and F₂ molecules.", "Our list of phases has no other structure of this formula, so none was compared.", "In our tests on compounds of Rh, Ir, Pd, Pt or Au with oxygen or a halogen, the gap in r²SCAN was typically 30 to 50% narrower than HSE06's, which may itself be too wide."], "values": {"formation_energy_eV_per_atom": -2.662, "energy_above_hull_meV_per_atom": 0, "cohesive_energy_eV_per_atom": 3.96, "band_gap_eV": 2.75, "gap_is_direct": true, "least_direct_gap_eV": 2.75, "density_g_per_cm3": 4.66, "volume_Å3_per_atom": 18.6, "magnetic_order": "none", "dimensions_of_bonding": 3, "is_polar": false, "nearest_neighbours_Å": {"Rh–F": 1.99, "K–F": 2.54, "Cs–F": 3.22}, "neighbours": {"Cs": "12 F at 3.22 Å [CsF₁₂ cuboctahedron]", "K": "6 F at 2.54 Å [KF₆ octahedron]", "Rh": "6 F at 1.99 Å [RhF₆ octahedron]", "F": "1 Rh at 1.99 Å, 1 K at 2.54 Å and 4 Cs at 3.22 Å"}, "shortest_distances_of_other_pairs_Å": {"Cs–K": 3.92, "Cs–Rh": 3.92}, "lowest_mixture_of_other_formulas": [{"formula": "Cs3RhF6", "space_group": "C2/m", "share_of_atoms": 0.667, "formation_energy_eV_per_atom": -2.61, "structure_is_from": "OQMD"}, {"formula": "K3RhF6", "space_group": "P2_1/c", "share_of_atoms": 0.333, "formation_energy_eV_per_atom": -2.639, "structure_is_by_analogy": true}], "energy_above_that_mixture_meV_per_atom": -43}, "measured": ["Measured: density 4.59 g/cm³ (elpasolite, powder)."], "structure": {"cell": {"a": 9.062}, "sites": [["Cs", "8c", 0.25, 0.25, 0.25], ["K", "4a", 0, 0, 0], ["Rh", "4b", 0.5, 0.5, 0.5], ["F", "24e", 0.2804, 0, 0]], "relaxed_in": "r²SCAN", "before_relaxation": {"source": "a calculated one from the Materials Project", "space_group": "Fm-3m", "cell": {"a": 9.243}, "sites": [["Cs", "8c", 0.25, 0.25, 0.25], ["K", "4a", 0, 0, 0], ["Rh", "4b", 0.5, 0.5, 0.5], ["F", "24e", 0.2809, 0, 0]]}}, "notes_on_the_results": {"notes": ["The relaxed crystal is itself among the listed phases, one from the Materials Project, and the Materials Project or the COD lists a sample in its space group.", "No moments survive from a start with parallel spins.", "The band gap is direct, at X."]}, "run_times": {"relaxation_and_ground_state": ["r²SCAN single point, 2 runs (10 atoms): 6 s (4×4×4 k-mesh, spin-polarised) and 9 s (6×6×6 k-mesh) on 4 vCPUs (AMD EPYC).", "r²SCAN relaxation (10 atoms, 4×4×4 k-mesh, 5 steps): 9 s on 4 vCPUs (AMD EPYC).", "r²SCAN single point with band energies, 2 runs (10 atoms, 4×4×4 k-mesh): 7 s (bands at 17 k-points) and 9 s (bands at 32 k-points) on 4 vCPUs (AMD EPYC).", "Together these used 2.7 vCPU-minutes."]}}